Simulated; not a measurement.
{"formula": "LiNbO3", "space_group": "R3c", "property": "the elastic constants, and the bulk, shear and Young's moduli", "method": {"name": "small strains, starting from the crystal as relaxed in vdW-DF2", "program": "VASP 6.6.1", "run_in": "vdW-DF2", "as_run": ["VASP strained the relaxed crystal, in vdW-DF2."], "in_general": "The cell is strained slightly along each independent direction, its atoms are relaxed, and the elastic constants are read from the stresses, in the ground state's own method and magnetic order. The moduli are Hill's means for a dense polycrystal at 0 K. They say how a perfect crystal gives at first, and nothing of when it yields or breaks. Our DFT code, VASP or ABINIT gives the forces and stresses, and our own scripts fit the constants to them. Outside our DFT code they also relax the atoms, and they correct VASP's stress for its cutoff."}, "notes": ["VASP strained the relaxed crystal, in vdW-DF2."], "values": {"bulk_modulus_in_GPa": 105, "shear_modulus_in_GPa": 58, "Young's_modulus_in_GPa": 148}, "structure": {"cell": {"a": 5.236, "c": 14.222}, "sites": [["Li", "6a", 0, 0, 0], ["Nb", "6a", 0, 0, 0.2223], ["O", "18b", 0.0419, 0.3408, 0.2858]], "relaxed_in": "vdW-DF2", "starting_structure": "a measured one from the Crystallography Open Database"}, "notes_on_the_results": {"notes": ["Elastic constants in GPa (atoms relaxed under strains of about 1%, x along a and y in the plane of a and b): C₁₁ = 186, C₁₂ = 62.2, C₁₃ = 60.6, C₃₃ = 210, C₄₄ = 51.4, C₁₄ = 10.2.", "A polycrystal, by Hill's mean: bulk modulus 105 GPa, shear modulus 58.3 GPa, Young's modulus 148 GPa, Poisson's ratio 0.27."]}, "run_times": {"this_calculation": ["The learned potential PET-OMat, finite-difference Hessian to precondition DFT's relaxation, 5 runs (10 atoms): 9 to 20 s each on 4 vCPUs, summing to 63 s.", "VASP, vdW-DF2 relaxation in a fixed cell for the elastic constants, 5 runs (10 atoms, 196 k-points): from 90 s (2 steps) to 5.0 min (4 steps) on 16 vCPUs, summing to 16 min.", "Together these used 4.4 vCPU-hours."]}}